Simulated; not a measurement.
{"material": "amorphous SiO₂/largely crystalline HfO₂ with an oxide layer of 50% Be and 50% C, at 3.6×10¹⁴ cations/cm²", "family": "thinner and thicker dipole layers between amorphous silica and largely crystalline hafnia", "design": {"dopant": "Be", "codopant": "C", "share": 50, "cations": 4}, "added_cations_1e14_per_cm2": {"Be": 1.81, "C": 1.81}, "method": "Learned potentials made this structure. NEP89 quenched the two films, and PET-MAD relaxed them, and then, with every mass set to 25 u, melted the middle of the stack at 5000 K, held it at 3200 K for 4.5 ps, cooled it to 1400 K in 9 ps and then to 100 K, and relaxed it. r²SCAN at 500 eV (PAW, Γ point, dipole correction) then relaxed it for up to 12 steps, towards 0.12 eV/Å. Atoms tagged 0 stayed where the potentials put them, and those tagged 2 moved as one body. The undoped stacks' and crystalline oxides' values were calculated beforehand in the DFT code, with the same PAW files. A threshold shift is the vacuum step of a blank, which is the same stack with a layer of HfO₂, less this stack's. In trials with C alone, at eight cations a cell, no chain of bonds joined the silica to the hafnia in 12 of 16 cells. The shift of such a cell is that of two separate faces with the oxide between them, and not of a bonded gate stack. About half of the carbon was free CO₂. The blank's layer has as many cations as this one. What HSE06 adds to the blank is taken from a blank with eight. No cell was tested for whether bonds still join the silica to the hafnia.", "check_against_measurements": "At this dose the method failed its check. With La, Al and Y, mean shifts from the blank were 0.165 V off, where predicting no shift gives 0.166, though the three came out in the measured order. From the stack with no layer, which wasn't the check's zero, they were 0.05 V off. The measured values were interpolated or scaled from other doses, and the other elements and quantities are unchecked at this one. No measured shift was compared for Be. No measured shift was compared for C.", "limits": "There is no silicon channel, gate metal or fixed charge, and the layer was put at the interface by hand. The potentials have no explicit long-range electrostatics. PET-MAD's energies favour large dipoles more than r²SCAN's do, so it probably exaggerates differences between layers. The slab's free faces can set its gap. The melt's height is fixed by an assumed volume for each oxide, which the added thickness mostly repeats.", "note": "This is one small glass. Its step scatters from glass to glass by 0.6 to 1.2 V, depending on the layer, so only the mean of many is a prediction. A state's shares are as the DFT code divides it among the atoms, and another division would give other shares.", "zero_of_the_shifts": "The blank only adds HfO₂ to HfO₂, which should shift nothing, yet its vacuum step lies 0.21 ± 0.05 V from that of the stack with no layer, for an unknown cause. So the zero of these shifts is unsure by about that much, and those from the blank were mostly more negative than the measured ones. This layer's mean shift is negative from the blank and positive from the stack with no layer, so the calculation doesn't show which way it moves a threshold.", "threshold_shift_of_all_cells_V": {"mean": -0.078, "standard_error": 0.097, "cells": 120, "mean_from_the_stack_with_no_layer": 0.145}, "r2SCAN": {"vacuum_step_hafnia_less_silica_eV": -1.774, "slab_gap_eV": 4.357, "highest_filled_state_shares": {"O": 0.94, "Si": 0.0, "Hf": 0.05, "C": 0.0, "Be": 0.0}, "lowest_empty_state_shares": {"O": 0.4, "Si": 0.0, "Hf": 0.6, "C": 0.0, "Be": 0.0}, "threshold_shift_V": 1.449, "largest_force_left_eV_per_angstrom": 0.101, "dopants": {"Be": {"effective_coordination_number": 2.95, "oxygen_bond_angstrom": 1.564, "share_of_its_oxygens_on_Si": 0.33, "share_of_its_oxygens_on_Hf": 0.83}, "C": {"effective_coordination_number": 2.46, "oxygen_bond_angstrom": 1.221, "share_of_its_oxygens_on_Si": 0.2, "share_of_its_oxygens_on_Hf": 0.4}}, "Si_O_Si_bridges": 44, "oxygens_on_one_Si": 8, "O_O_bonds": 0}, "structure_from_the_learned_potentials": {"cell_angstrom": [10.5, 10.5, 28.0], "elements": "O Si O O O O Si O O O Si O O O Si O O Si O Si O Si O O O Si O Si Si O Si Si O O O O Si O O O O O Si O O O O O Si Si Si Si O O O O O O O O Si O O Si Si Si O O Si O Si O Hf O O O Hf Hf Hf O O O Hf Hf O O O Hf Hf O O Hf O O O O Hf O O Hf Hf Hf O O O O O O Hf O Hf O O O O O Hf O Hf Hf O Hf O Hf O O O O O O Hf O Hf O O O O O Hf Hf O O O O O O C O C O Be O Be O", "tags": "1010111101100101101110101000101111011100001000010010101001000001011011002222222111221221121211111221122211222111212121212121212122112212121112111111111111", "positions_angstrom": [[7.92, 3.207, 13.814], [9.276, 6.598, 8.875], [1.982, 10.248, 11.175], [2.996, 5.014, 5.158], [8.075, 2.594, 11.156], [8.135, 8.047, 12.175], [1.211, 7.574, 11.717], [1.171, 1.226, 13.373], [1.563, 6.036, 6.889], [8.47, 6.294, 10.213], [1.943, 1.153, 11.947], [9.256, 2.443, 7.443], [2.486, 1.594, 8.883], [8.264, 0.803, 14.965], [8.118, 1.306, 7.332], [8.382, 10.382, 10.779], [3.746, 5.355, 12.217], [5.619, 5.34, 8.429], [4.49, 9.675, 11.537], [3.215, 9.382, 10.565], [8.28, 5.19, 12.37], [3.418, 9.474, 7.412], [1.732, 3.812, 13.157], [8.483, 7.932, 8.357], [5.866, 0.708, 13.387], [4.455, 5.193, 5.861], [5.246, 6.572, 5.499], [1.819, 4.564, 6.226], [6.652, 0.821, 14.812], [4.248, 5.209, 7.519], [4.966, 0.662, 12.032], [1.671, 2.809, 9.705], [2.581, 7.91, 10.878], [1.168, 5.959, 11.731], [0.328, 7.123, 8.822], [6.148, 6.544, 11.762], [9.135, 9.277, 11.76], [2.486, 3.982, 10.49], [0.644, 3.569, 8.73], [4.739, 2.2, 7.575], [10.146, 8.079, 6.448], [4.772, 8.794, 6.837], [7.769, 6.563, 11.65], [6.522, 4.073, 7.91], [7.016, 1.912, 6.298], [3.622, 9.763, 9.015], [6.17, 6.789, 7.957], [5.942, 1.173, 10.862], [5.922, 2.996, 6.819], [5.887, 7.631, 6.584], [7.49, 1.23, 10.391], [8.675, 8.676, 6.931], [3.553, 1.514, 12.182], [8.685, 10.321, 6.98], [1.008, 2.038, 10.957], [0.257, 4.085, 6.123], [2.465, 3.141, 6.747], [10.417, 8.404, 11.168], [2.119, 8.528, 7.266], [7.323, 1.287, 8.746], [10.026, 3.853, 7.576], [3.101, 0.407, 6.679], [5.366, 3.873, 5.559], [5.203, 5.238, 11.541], [0.922, 7.451, 7.328], [7.604, 3.683, 12.318], [5.993, 3.936, 12.115], [9.201, 5.213, 7.977], [2.25, 4.729, 11.945], [5.163, 5.143, 9.929], [3.167, 1.871, 7.427], [7.318, 8.254, 6.094], [9.733, 2.451, 21.312], [8.378, 9.455, 22.773], [3.127, 5.951, 22.782], [8.378, 5.95, 22.774], [9.746, 5.95, 21.305], [7.076, 4.198, 22.411], [9.745, 9.452, 21.304], [6.655, 6.451, 18.589], [4.182, 2.496, 19.191], [4.56, 7.804, 17.245], [1.831, 7.7, 22.412], [7.083, 7.701, 22.404], [1.107, 4.44, 17.707], [8.319, 0.715, 20.822], [5.928, 2.453, 22.84], [0.024, 2.753, 17.312], [8.259, 7.524, 18.713], [3.069, 4.193, 20.831], [0.383, 2.306, 15.351], [1.823, 0.703, 22.419], [9.735, 6.144, 19.091], [4.252, 9.508, 19.208], [6.407, 5.648, 15.538], [6.657, 1.157, 18.105], [5.564, 9.631, 17.485], [0.675, 2.451, 22.842], [5.598, 4.199, 21.027], [5.34, 2.476, 17.413], [2.806, 4.093, 18.703], [4.493, 5.951, 21.31], [0.35, 4.198, 21.029], [5.938, 5.956, 22.832], [1.742, 9.616, 18.386], [9.451, 2.306, 19.003], [3.082, 7.703, 20.828], [5.597, 0.705, 21.028], [4.481, 2.452, 21.319], [1.733, 2.19, 18.351], [2.931, 0.67, 18.769], [3.859, 5.906, 19.069], [5.939, 9.45, 22.834], [4.194, 0.702, 17.224], [5.608, 7.703, 21.016], [10.026, 0.472, 17.173], [7.076, 0.704, 22.411], [6.619, 3.982, 17.476], [4.493, 9.453, 21.312], [10.177, 0.362, 14.752], [3.119, 2.454, 22.8], [3.029, 7.794, 18.648], [8.32, 4.192, 20.823], [7.508, 4.045, 15.596], [0.686, 5.955, 22.836], [1.607, 7.06, 17.618], [3.127, 9.454, 22.784], [4.036, 4.148, 17.131], [0.349, 0.705, 21.028], [3.068, 0.715, 20.833], [5.437, 5.789, 17.273], [9.019, 7.45, 16.921], [1.825, 4.198, 22.418], [8.37, 2.453, 22.791], [9.305, 4.311, 16.5], [0.36, 7.702, 21.019], [6.169, 2.26, 15.529], [8.333, 7.703, 20.818], [8.445, 0.571, 18.698], [10.437, 6.115, 17.11], [9.677, 9.42, 19.161], [0.685, 9.448, 22.835], [3.717, 9.006, 14.536], [1.264, 8.04, 13.347], [2.334, 0.118, 15.453], [7.214, 9.292, 18.502], [3.027, 9.81, 14.984], [6.151, 10.056, 15.686], [0.673, 7.844, 14.528], [9.608, 10.073, 13.054], [1.149, 2.702, 13.998], [0.346, 8.905, 15.177], [0.244, 9.838, 18.078], [0.526, 6.698, 15.005]]}, "structure_after_r2SCAN": {"cell_angstrom": [10.5, 10.5, 28.0], "elements": "O Si O O O O Si O O O Si O O O Si O O Si O Si O Si O O O Si O Si Si O Si Si O O O O Si O O O O O Si O O O O O Si Si Si Si O O O O O O O O Si O O Si Si Si O O Si O Si O Hf O O O Hf Hf Hf O O O Hf Hf O O O Hf Hf O O Hf O O O O Hf O O Hf Hf Hf O O O O O O Hf O Hf O O O O O Hf O Hf Hf O Hf O Hf O O O O O O Hf O Hf O O O O O Hf Hf O O O O O O C O C O Be O Be O", "tags": "1010111101100101101110101000101111011100001000010010101001000001011011002222222111221221121211111221122211222111212121212121212122112212121112111111111111", "positions_angstrom": [[8.032, 3.061, 13.699], [9.276, 6.598, 8.875], [2.017, 10.183, 11.159], [2.996, 5.014, 5.158], [8.146, 2.522, 11.08], [8.234, 7.978, 12.227], [1.256, 7.503, 11.636], [1.292, 1.149, 13.331], [1.563, 6.036, 6.889], [8.464, 6.296, 10.208], [2.018, 1.104, 11.891], [9.256, 2.443, 7.443], [2.486, 1.594, 8.883], [8.374, 0.702, 14.89], [8.118, 1.306, 7.332], [8.403, 10.294, 10.741], [3.813, 5.29, 12.223], [5.619, 5.34, 8.429], [4.528, 9.583, 11.504], [3.244, 9.324, 10.538], [8.379, 5.106, 12.326], [3.418, 9.474, 7.412], [1.81, 3.751, 13.132], [8.483, 7.932, 8.357], [5.957, 0.57, 13.293], [4.455, 5.193, 5.861], [5.246, 6.572, 5.499], [1.819, 4.564, 6.226], [6.769, 0.669, 14.694], [4.248, 5.209, 7.519], [5.021, 0.569, 11.97], [1.676, 2.799, 9.696], [2.618, 7.842, 10.795], [1.224, 5.892, 11.686], [0.328, 7.123, 8.822], [6.22, 6.485, 11.849], [9.195, 9.208, 11.714], [2.537, 3.939, 10.467], [0.644, 3.569, 8.73], [4.739, 2.2, 7.575], [10.146, 8.079, 6.448], [4.772, 8.794, 6.837], [7.834, 6.509, 11.684], [6.522, 4.073, 7.91], [7.016, 1.912, 6.298], [3.622, 9.763, 9.015], [6.17, 6.789, 7.957], [5.984, 1.105, 10.814], [5.922, 2.996, 6.819], [5.887, 7.631, 6.584], [7.532, 1.159, 10.364], [8.675, 8.676, 6.931], [3.629, 1.446, 12.117], [8.685, 10.321, 6.98], [1.042, 1.998, 10.945], [0.257, 4.085, 6.123], [2.465, 3.141, 6.747], [10.455, 8.325, 11.098], [2.119, 8.528, 7.266], [7.323, 1.287, 8.746], [10.026, 3.853, 7.576], [3.101, 0.407, 6.679], [5.366, 3.873, 5.559], [5.274, 5.197, 11.552], [0.922, 7.451, 7.328], [7.689, 3.607, 12.239], [6.08, 3.874, 12.053], [9.201, 5.213, 7.977], [2.316, 4.677, 11.925], [5.2, 5.186, 9.942], [3.167, 1.871, 7.427], [7.318, 8.254, 6.094], [9.837, 2.264, 21.131], [8.482, 9.268, 22.591], [3.231, 5.764, 22.601], [8.482, 5.763, 22.593], [9.85, 5.762, 21.124], [7.18, 4.011, 22.23], [9.85, 9.265, 21.122], [6.752, 6.3, 18.38], [4.296, 2.308, 19.019], [4.659, 7.632, 17.057], [1.935, 7.513, 22.231], [7.187, 7.514, 22.222], [1.21, 4.293, 17.6], [8.423, 0.528, 20.641], [6.032, 2.266, 22.659], [0.129, 2.626, 17.21], [8.363, 7.352, 18.534], [3.174, 4.006, 20.65], [0.469, 2.211, 15.267], [1.927, 0.516, 22.238], [9.844, 5.978, 18.917], [4.365, 9.335, 19.028], [6.518, 5.479, 15.368], [6.774, 0.99, 17.939], [5.674, 9.448, 17.312], [0.779, 2.264, 22.66], [5.702, 4.011, 20.846], [5.45, 2.303, 17.252], [2.931, 3.914, 18.528], [4.597, 5.764, 21.128], [0.454, 4.011, 20.848], [6.042, 5.769, 22.651], [1.849, 9.437, 18.215], [9.554, 2.123, 18.868], [3.186, 7.516, 20.647], [5.701, 0.518, 20.846], [4.585, 2.265, 21.138], [1.864, 2.023, 18.165], [3.04, 0.489, 18.585], [3.982, 5.727, 18.893], [6.043, 9.262, 22.652], [4.311, 0.521, 17.044], [5.712, 7.515, 20.834], [10.149, 0.302, 17.026], [7.18, 0.517, 22.23], [6.709, 3.827, 17.335], [4.597, 9.266, 21.13], [10.292, 0.263, 14.673], [3.223, 2.267, 22.619], [3.147, 7.615, 18.463], [8.424, 4.005, 20.642], [7.615, 3.887, 15.473], [0.79, 5.767, 22.655], [1.73, 6.885, 17.438], [3.231, 9.267, 22.602], [4.135, 3.965, 16.948], [0.453, 0.518, 20.847], [3.172, 0.528, 20.652], [5.524, 5.618, 17.082], [9.118, 7.274, 16.743], [1.929, 4.011, 22.237], [8.474, 2.266, 22.61], [9.405, 4.169, 16.382], [0.464, 7.514, 20.838], [6.264, 2.104, 15.387], [8.437, 7.516, 20.637], [8.55, 0.383, 18.528], [10.544, 5.952, 16.944], [9.79, 9.23, 18.984], [0.789, 9.261, 22.654], [3.776, 8.908, 14.451], [1.341, 7.996, 13.253], [2.354, -0.017, 15.39], [7.322, 9.124, 18.339], [3.067, 9.692, 14.913], [6.293, 9.874, 15.533], [0.748, 7.739, 14.42], [9.738, 10.034, 12.955], [1.232, 2.617, 13.935], [0.385, 8.767, 15.096], [0.352, 9.648, 17.901], [0.645, 6.571, 14.854]]}, "run_times": ["melt and quench of 2 cells with the learned potential PET-MAD, 64 runs (154 atoms): 2,190 to 4,213 s each on 4 vCPUs (AMD EPYC, Intel Xeon).", "r²SCAN relaxation, 121 runs (154 atoms): 111 to 4,008 s each on 16 vCPUs (AMD EPYC, Intel Xeon).", "HSE06 single point, 4 runs (154 atoms): 328 to 388 s each on 16 vCPUs (AMD EPYC)."]}